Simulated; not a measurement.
{"material": "amorphous Zr₀.₉Y₀.₁O₁.₉₅ on AlGaAs₂", "family": "amorphous insulators on silicon, germanium and other cubic channels", "design": {"channel": "AlGaAs2", "host": "Zr", "guest": "Y", "share": 0.1, "nitrogen": 0}, "what": "one periodic stack of amorphous Zr₀.₉Y₀.₁O₁.₉₅ and AlGaAs₂(001), with two interfaces", "formula": "Al24Ga24Y4Zr38As40O94", "method": "A stack is periodic, with two abrupt interfaces on AlGaAs₂(001), and has no native oxide, interlayer, hydrogen or fixed charge. Both of the channel's faces end in Al and Ga. The insulator has just enough extra anions to take the electrons of the faces' cut bonds. The channel is an unstrained, ordered cell of eight atoms, and not a random alloy. The insulator was melted and quenched between the faces by the learned potential PET-MAD, with every mass set to 25 u, under restraints that keep the channel whole, its back bonds free of anions, the anions apart and the film unpolarised. Then r²SCAN relaxed it for up to about eight steps at one k-point, with the channel's inner planes held, and lined up the two sides by the potentials at their atoms. The insulator's edges are medians over 6 cells of the glass alone, which PET-MAD quenched and r²SCAN relaxed. They are from PBE0 with 1/ε∞ of exact exchange, in one snapshot of PET-MAD's zero-point and 300 K vibrations. The channel's edges are HSE06's at r²SCAN's lattice, with the valence edge raised as spin–orbit coupling raises r²SCAN's. The code is our DFT code, but for the channel's lattice and spin–orbit shift and the glass's ε∞, which are VASP's.", "check_against_measurements": {"summary": "This method failed its check, against internal photoemission from one group on 12 channels and photoemission from seven groups on silicon. Between channels, a change in the insulator's conduction edge over the channel's valence edge was 0.68 eV off (root mean square), where 0.5 was allowed and predicting no change gives 0.70. A change of insulator was 0.69 eV off for electrons, against 0.64, and 0.87 for holes, against 0.92. Without silica, both were about twice as far off as predicting no change. Against internal photoemission, the conduction edges of insulators other than silica lay 0.5 eV too low on silicon, on average, and 0.5 eV too high on germanium. Barriers for holes were 0.7 eV too high on average, and Al₂O₃'s and HfO₂'s on silicon 0.9 to 2.3 eV too high. Nine of the alloy channels weren't compared, SiGe among them. The channel's gap, which the barrier for electrons subtracts, is unchecked, as are the density, the permittivity and the bonds.", "properties": {}}, "caveats": ["The potential feels no long-range field, and it sets where the ions near the interface end up, and so the interface's dipole. Melting eight pairs again in r²SCAN moved their mean barriers by up to 0.7 eV, and the standard errors leave that out.", "A stack has a gap if r²SCAN gives it over 0.3 eV at its one k-point. The others are averaged in, and the mean is unsound if they are the majority.", "By our own rule, a cell is partly crystallised if its cations' strongest Bragg peak is over half a perfect crystal's. Glassy ones have 0.15 to 0.4 of it, and some lie between.", "The hybrid's gaps of these glasses can miss those of real films by about 2 eV either way. Silica's is 9.9 eV against a measured 8.9 (Afanas'ev and Stesmans, 2000)."], "this_stack": {"electron_barrier_ev": 0.656, "hole_barrier_ev": 3.096, "r2scan_gap_at_one_k_point_ev": 2.065}, "mean_of_all_stacks": {"electron_barrier_ev": 0.796, "hole_barrier_ev": 2.954, "percent_with_a_gap": 100.0}, "partly_crystallised": false, "strongest_bragg_peak_of_the_cations": 0.264, "mean_atom_of_the_channel_faces": {"bonds_to_insulator_anions": 2.125, "bonds_to_insulator_cations": 0.0, "bonds_along_the_face": 0.0, "share_with_under_four_bonds": 0.0}, "largest_force_left_ev_angstrom": 0.105, "quench_ps": 13.8, "structure_from_learned_potential": {"lattice_angstrom": [[11.347, 0.0, 0.0], [0.0, 11.347, 0.0], [0.0, 0.0, 31.46]], "sites_fractional": [["Al", 0.9641, 0.9798, 0.4517], ["Ga", 0.2684, 0.2662, 0.4505], ["Al", 0.0383, 0.5302, 0.4623], ["Ga", 0.2529, 0.7298, 0.4555], ["Al", 0.5153, 0.0238, 0.4393], ["Ga", 0.7239, 0.2321, 0.4386], ["Al", 0.4732, 0.4719, 0.466], ["Ga", 0.7541, 0.7731, 0.4526], ["As", 0.1251, 0.384, 0.4103], ["As", 0.3708, 0.135, 0.4013], ["As", 0.1274, 0.8742, 0.4121], ["As", 0.3852, 0.6154, 0.4114], ["As", 0.6098, 0.3864, 0.4076], ["As", 0.8752, 0.1217, 0.4024], ["As", 0.6304, 0.8778, 0.401], ["As", 0.8784, 0.6242, 0.4144], ["Al", 0.0045, 0.255, 0.362], ["Ga", 0.2447, 0.9968, 0.3621], ["Al", 0.0006, 0.7492, 0.3646], ["Ga", 0.2525, 0.5006, 0.3626], ["Al", 0.5009, 0.2564, 0.3593], ["Ga", 0.7524, 0.0007, 0.3571], ["Al", 0.4999, 0.7469, 0.3618], ["Ga", 0.7524, 0.5046, 0.3643], ["As", 0.1246, 0.125, 0.3156], ["As", 0.3754, 0.375, 0.3156], ["As", 0.1246, 0.625, 0.3156], ["As", 0.3754, 0.875, 0.3156], ["As", 0.6246, 0.125, 0.3156], ["As", 0.8754, 0.375, 0.3156], ["As", 0.6246, 0.625, 0.3156], ["As", 0.8754, 0.875, 0.3156], ["Al", 0.0, 0.0, 0.2705], ["Ga", 0.25, 0.25, 0.2705], ["Al", 0.0, 0.5, 0.2705], ["Ga", 0.25, 0.75, 0.2705], ["Al", 0.5, 0.0, 0.2705], ["Ga", 0.75, 0.25, 0.2705], ["Al", 0.5, 0.5, 0.2705], ["Ga", 0.75, 0.75, 0.2705], ["As", 0.1246, 0.375, 0.2254], ["As", 0.3754, 0.125, 0.2254], ["As", 0.1246, 0.875, 0.2254], ["As", 0.3754, 0.625, 0.2254], ["As", 0.6246, 0.375, 0.2254], ["As", 0.8754, 0.125, 0.2254], ["As", 0.6246, 0.875, 0.2254], ["As", 0.8754, 0.625, 0.2254], ["Al", 0.0, 0.25, 0.1803], ["Ga", 0.25, 0.0, 0.1803], ["Al", 0.0, 0.75, 0.1803], ["Ga", 0.25, 0.5, 0.1803], ["Al", 0.5, 0.25, 0.1803], ["Ga", 0.75, 0.0, 0.1803], ["Al", 0.5, 0.75, 0.1803], ["Ga", 0.75, 0.5, 0.1803], ["As", 0.1246, 0.125, 0.1353], ["As", 0.3754, 0.375, 0.1353], ["As", 0.1246, 0.625, 0.1353], ["As", 0.3754, 0.875, 0.1353], ["As", 0.6246, 0.125, 0.1353], ["As", 0.8754, 0.375, 0.1353], ["As", 0.6246, 0.625, 0.1353], ["As", 0.8754, 0.875, 0.1353], ["Al", 0.9976, 0.0003, 0.0909], ["Ga", 0.2563, 0.2467, 0.0878], ["Al", 0.0048, 0.4948, 0.0896], ["Ga", 0.2541, 0.7449, 0.0909], ["Al", 0.5033, 0.0027, 0.0858], ["Ga", 0.7427, 0.2562, 0.0868], ["Al", 0.4957, 0.5064, 0.0894], ["Ga", 0.7402, 0.7606, 0.0915], ["As", 0.1315, 0.3715, 0.0389], ["As", 0.3868, 0.1343, 0.0392], ["As", 0.1255, 0.8711, 0.0499], ["As", 0.3888, 0.6447, 0.0415], ["As", 0.6105, 0.3828, 0.0429], ["As", 0.8748, 0.1189, 0.0436], ["As", 0.6299, 0.8757, 0.0379], ["As", 0.868, 0.6292, 0.054], ["Al", 0.0212, 0.203, 0.9963], ["Ga", 0.2303, 0.0126, 0.0062], ["Al", 0.9896, 0.7468, 0.0096], ["Ga", 0.293, 0.491, 0.0008], ["Al", 0.4936, 0.2726, 0.9801], ["Ga", 0.7951, 0.9656, 0.9929], ["Al", 0.538, 0.7753, 0.974], ["Ga", 0.7262, 0.5409, 0.0069], ["O", 0.5574, 0.2897, 0.8369], ["O", 0.8499, 0.7062, 0.8989], ["O", 0.159, 0.3242, 0.6536], ["Zr", 0.4922, 0.2554, 0.7369], ["Zr", 0.7932, 0.7758, 0.7078], ["O", 0.5999, 0.627, 0.865], ["O", 0.1368, 0.4154, 0.8328], ["O", 0.4563, 0.9148, 0.6493], ["O", 0.6595, 0.8756, 0.8515], ["O", 0.2822, 0.5577, 0.7506], ["O", 0.7533, 0.2845, 0.493], ["Zr", 0.0205, 0.7272, 0.6388], ["O", 0.9522, 0.3074, 0.5831], ["O", 0.4273, 0.3984, 0.7772], ["Zr", 0.6422, 0.1484, 0.5291], ["Zr", 0.8999, 0.4827, 0.7712], ["Zr", 0.233, 0.4003, 0.7811], ["O", 0.795, 0.0776, 0.541], ["Zr", 0.7254, 0.5091, 0.6689], ["O", 0.0708, 0.4728, 0.7549], ["O", 0.62, 0.4916, 0.6117], ["O", 0.7131, 0.4609, 0.8197], ["O", 0.5128, 0.2649, 0.5492], ["O", 0.638, 0.6107, 0.7068], ["Zr", 0.6292, 0.5988, 0.5563], ["O", 0.7181, 0.3182, 0.6568], ["Zr", 0.4989, 0.8304, 0.5175], ["O", 0.8982, 0.1421, 0.7448], ["O", 0.5137, 0.6136, 0.7856], ["O", 0.9882, 0.7589, 0.5787], ["Zr", 0.3049, 0.3537, 0.9109], ["Zr", 0.3113, 0.805, 0.6668], ["O", 0.4421, 0.9375, 0.4749], ["O", 0.8722, 0.1203, 0.666], ["Zr", 0.8506, 0.3802, 0.5333], ["Zr", 0.9836, 0.0172, 0.704], ["O", 0.3514, 0.0151, 0.8714], ["Zr", 0.4196, 0.0178, 0.9284], ["O", 0.7294, 0.2778, 0.5728], ["O", 0.0504, 0.5561, 0.627], ["O", 0.386, 0.1479, 0.695], ["Y", 0.9057, 0.9122, 0.5464], ["O", 0.9097, 0.8474, 0.9788], ["O", 0.5379, 0.8812, 0.7643], ["Zr", 0.5209, 0.5581, 0.9238], ["O", 0.0937, 0.0228, 0.7615], ["O", 0.0045, 0.0676, 0.4942], ["Zr", 0.6009, 0.7712, 0.8062], ["O", 0.1535, 0.0732, 0.6825], ["O", 0.4311, 0.4176, 0.9643], ["O", 0.2363, 0.1943, 0.5038], ["O", 0.9033, 0.3341, 0.8078], ["O", 0.4139, 0.4784, 0.8782], ["O", 0.8918, 0.6017, 0.8219], ["O", 0.6636, 0.4472, 0.9077], ["Zr", 0.9442, 0.0533, 0.8022], ["O", 0.6121, 0.1264, 0.7083], ["O", 0.0964, 0.7494, 0.793], ["O", 0.146, 0.746, 0.6928], ["Zr", 0.2517, 0.0743, 0.7402], ["Zr", 0.1262, 0.076, 0.5386], ["O", 0.7858, 0.9351, 0.6027], ["Zr", 0.7866, 0.5583, 0.875], ["O", 0.1308, 0.6412, 0.4829], ["Zr", 0.3343, 0.2928, 0.5477], ["O", 0.5579, 0.0945, 0.8844], ["O", 0.549, 0.9087, 0.9446], ["O", 0.9878, 0.4396, 0.5023], ["Zr", 0.2693, 0.1962, 0.6466], ["O", 0.9363, 0.2783, 0.9597], ["Zr", 0.4294, 0.1491, 0.8409], ["O", 0.6662, 0.8819, 0.684], ["O", 0.5596, 0.9811, 0.549], ["O", 0.9152, 0.4382, 0.8919], ["O", 0.9183, 0.908, 0.8447], ["O", 0.3328, 0.9209, 0.7191], ["O", 0.232, 0.2529, 0.7504], ["O", 0.77, 0.0922, 0.8184], ["Zr", 0.5178, 0.9694, 0.71], ["O", 0.7857, 0.2251, 0.8834], ["O", 0.6631, 0.278, 0.7608], ["O", 0.3706, 0.3655, 0.4828], ["Zr", 0.7693, 0.2266, 0.7101], ["Zr", 0.6158, 0.9278, 0.61], ["Y", 0.2285, 0.7346, 0.9484], ["Zr", 0.5815, 0.299, 0.6129], ["O", 0.4182, 0.1167, 0.7767], ["O", 0.8689, 0.875, 0.4762], ["O", 0.314, 0.2724, 0.853], ["O", 0.2053, 0.773, 0.6161], ["O", 0.2338, 0.5167, 0.945], ["O", 0.1001, 0.814, 0.9089], ["Zr", 0.7332, 0.2725, 0.8233], ["Zr", 0.5332, 0.472, 0.8281], ["O", 0.3977, 0.6675, 0.684], ["O", 0.648, 0.7438, 0.4988], ["O", 0.402, 0.2912, 0.6182], ["O", 0.8353, 0.6505, 0.6598], ["O", 0.8084, 0.9893, 0.9308], ["O", 0.032, 0.1465, 0.843], ["Zr", 0.1241, 0.6488, 0.7444], ["O", 0.6335, 0.1165, 0.6128], ["O", 0.1402, 0.9081, 0.5343], ["O", 0.8274, 0.4802, 0.9668], ["O", 0.9354, 0.657, 0.7405], ["Zr", 0.4627, 0.5536, 0.7265], ["Y", 0.0242, 0.4682, 0.9539], ["Zr", 0.937, 0.8496, 0.912], ["O", 0.238, 0.1624, 0.5844], ["O", 0.636, 0.235, 0.9633], ["Zr", 0.7127, 0.0244, 0.8777], ["O", 0.3366, 0.7478, 0.5104], ["O", 0.7457, 0.7453, 0.7738], ["O", 0.5067, 0.3977, 0.6977], ["Zr", 0.0924, 0.4038, 0.6041], ["O", 0.9946, 0.0616, 0.5833], ["O", 0.898, 0.9038, 0.7527], ["Zr", 0.0248, 0.3133, 0.8622], ["Zr", 0.923, 0.7697, 0.7998], ["O", 0.5286, 0.5272, 0.5138], ["O", 0.5691, 0.7612, 0.5796], ["O", 0.7863, 0.538, 0.5457], ["Zr", 0.8363, 0.1391, 0.6013], ["O", 0.4272, 0.7014, 0.9407], ["O", 0.2286, 0.4245, 0.5652], ["O", 0.6137, 0.121, 0.465], ["O", 0.3, 0.9212, 0.9622], ["O", 0.3937, 0.2062, 0.9391], ["Y", 0.1712, 0.7296, 0.5485], ["O", 0.0679, 0.6514, 0.9774], ["O", 0.1229, 0.1042, 0.9799], ["Zr", 0.7703, 0.3187, 0.9386], ["O", 0.9359, 0.8616, 0.6744], ["O", 0.1312, 0.3283, 0.915], ["O", 0.8191, 0.4183, 0.7182], ["O", 0.6279, 0.6404, 0.9712]]}, "structure_after_r2scan": {"lattice_angstrom": [[11.347, 0.0, 0.0], [0.0, 11.347, 0.0], [0.0, 0.0, 31.46]], "sites_fractional": [["Al", 0.9635, 0.9761, 0.4518], ["Ga", 0.2668, 0.2586, 0.4525], ["Al", 0.0308, 0.5217, 0.4611], ["Ga", 0.2476, 0.7235, 0.4554], ["Al", 0.5147, 0.0136, 0.4398], ["Ga", 0.7206, 0.2249, 0.441], ["Al", 0.4702, 0.4643, 0.4684], ["Ga", 0.7546, 0.7697, 0.4509], ["As", 0.1257, 0.3777, 0.4109], ["As", 0.3703, 0.1299, 0.4029], ["As", 0.1269, 0.8714, 0.4123], ["As", 0.3839, 0.6108, 0.4124], ["As", 0.6098, 0.3817, 0.4098], ["As", 0.8731, 0.1201, 0.4034], ["As", 0.6317, 0.8751, 0.3997], ["As", 0.8773, 0.6215, 0.413], ["Al", 0.0026, 0.2527, 0.3622], ["Ga", 0.2441, 0.9954, 0.362], ["Al", 0.9998, 0.7481, 0.3642], ["Ga", 0.2514, 0.4979, 0.3629], ["Al", 0.4991, 0.2541, 0.3603], ["Ga", 0.7523, 0.001, 0.3569], ["Al", 0.4978, 0.7444, 0.362], ["Ga", 0.7501, 0.5015, 0.3642], ["As", 0.1246, 0.125, 0.3156], ["As", 0.3754, 0.375, 0.3156], ["As", 0.1246, 0.625, 0.3156], ["As", 0.3754, 0.875, 0.3156], ["As", 0.6246, 0.125, 0.3156], ["As", 0.8754, 0.375, 0.3156], ["As", 0.6246, 0.625, 0.3156], ["As", 0.8754, 0.875, 0.3156], ["Al", 0.0, 0.0, 0.2705], ["Ga", 0.25, 0.25, 0.2705], ["Al", 0.0, 0.5, 0.2705], ["Ga", 0.25, 0.75, 0.2705], ["Al", 0.5, 0.0, 0.2705], ["Ga", 0.75, 0.25, 0.2705], ["Al", 0.5, 0.5, 0.2705], ["Ga", 0.75, 0.75, 0.2705], ["As", 0.1246, 0.375, 0.2254], ["As", 0.3754, 0.125, 0.2254], ["As", 0.1246, 0.875, 0.2254], ["As", 0.3754, 0.625, 0.2254], ["As", 0.6246, 0.375, 0.2254], ["As", 0.8754, 0.125, 0.2254], ["As", 0.6246, 0.875, 0.2254], ["As", 0.8754, 0.625, 0.2254], ["Al", 0.0, 0.25, 0.1803], ["Ga", 0.25, 0.0, 0.1803], ["Al", 0.0, 0.75, 0.1803], ["Ga", 0.25, 0.5, 0.1803], ["Al", 0.5, 0.25, 0.1803], ["Ga", 0.75, 0.0, 0.1803], ["Al", 0.5, 0.75, 0.1803], ["Ga", 0.75, 0.5, 0.1803], ["As", 0.1246, 0.125, 0.1353], ["As", 0.3754, 0.375, 0.1353], ["As", 0.1246, 0.625, 0.1353], ["As", 0.3754, 0.875, 0.1353], ["As", 0.6246, 0.125, 0.1353], ["As", 0.8754, 0.375, 0.1353], ["As", 0.6246, 0.625, 0.1353], ["As", 0.8754, 0.875, 0.1353], ["Al", 0.9967, 0.0017, 0.0901], ["Ga", 0.2561, 0.2458, 0.088], ["Al", 0.0046, 0.4939, 0.0891], ["Ga", 0.2561, 0.7432, 0.0915], ["Al", 0.5048, 0.0017, 0.0857], ["Ga", 0.744, 0.2552, 0.0869], ["Al", 0.4956, 0.5054, 0.0892], ["Ga", 0.7396, 0.7606, 0.0916], ["As", 0.1292, 0.3661, 0.0376], ["As", 0.3879, 0.1333, 0.0392], ["As", 0.1264, 0.8692, 0.0506], ["As", 0.3893, 0.6447, 0.0413], ["As", 0.6103, 0.3799, 0.0426], ["As", 0.8769, 0.1203, 0.0401], ["As", 0.631, 0.8756, 0.0359], ["As", 0.8683, 0.6303, 0.0543], ["Al", 0.0275, 0.1985, 0.9916], ["Ga", 0.2334, 0.0081, 0.0077], ["Al", 0.9933, 0.7446, 0.0099], ["Ga", 0.2917, 0.4872, 0.0029], ["Al", 0.4927, 0.2698, 0.9809], ["Ga", 0.8012, 0.96, 0.9916], ["Al", 0.5441, 0.7748, 0.9715], ["Ga", 0.7286, 0.5381, 0.0079], ["O", 0.5355, 0.2722, 0.8443], ["O", 0.8535, 0.6893, 0.8993], ["O", 0.1587, 0.2944, 0.6562], ["Zr", 0.4751, 0.2258, 0.7389], ["Zr", 0.7943, 0.7603, 0.7073], ["O", 0.5945, 0.6028, 0.8661], ["O", 0.068, 0.3778, 0.8237], ["O", 0.4501, 0.8866, 0.6486], ["O", 0.6478, 0.8301, 0.851], ["O", 0.2748, 0.5248, 0.7576], ["O", 0.7483, 0.2706, 0.4966], ["Zr", 0.0157, 0.7064, 0.6388], ["O", 0.955, 0.2955, 0.5846], ["O", 0.4242, 0.3703, 0.7788], ["Zr", 0.6403, 0.1324, 0.5306], ["Zr", 0.9217, 0.432, 0.7788], ["Zr", 0.2178, 0.3671, 0.7862], ["O", 0.7909, 0.0579, 0.5421], ["Zr", 0.7298, 0.4792, 0.6742], ["O", 0.0748, 0.4379, 0.7473], ["O", 0.6146, 0.4646, 0.6161], ["O", 0.6992, 0.4273, 0.8273], ["O", 0.5119, 0.2494, 0.5514], ["O", 0.6196, 0.5598, 0.7084], ["Zr", 0.6219, 0.5737, 0.5632], ["O", 0.7051, 0.2953, 0.6629], ["Zr", 0.4998, 0.8122, 0.5165], ["O", 0.8763, 0.1031, 0.7487], ["O", 0.5049, 0.5879, 0.7854], ["O", 0.9823, 0.736, 0.5787], ["Zr", 0.2979, 0.356, 0.9121], ["Zr", 0.3045, 0.7775, 0.667], ["O", 0.4452, 0.9209, 0.4743], ["O", 0.8675, 0.1037, 0.6689], ["Zr", 0.8495, 0.3653, 0.536], ["Zr", 0.9748, 0.9964, 0.7069], ["O", 0.3169, 0.0289, 0.8787], ["Zr", 0.4106, 0.0233, 0.93], ["O", 0.7297, 0.2555, 0.5771], ["O", 0.0455, 0.5339, 0.6336], ["O", 0.3793, 0.1102, 0.6964], ["Y", 0.9041, 0.8941, 0.5463], ["O", 0.9163, 0.8435, 0.9778], ["O", 0.5306, 0.8574, 0.7624], ["Zr", 0.5211, 0.5498, 0.926], ["O", 0.0821, 0.0086, 0.7654], ["O", 0.0012, 0.0654, 0.4943], ["Zr", 0.5941, 0.741, 0.8009], ["O", 0.145, 0.048, 0.6851], ["O", 0.4294, 0.414, 0.9661], ["O", 0.2333, 0.182, 0.5052], ["O", 0.8752, 0.2783, 0.808], ["O", 0.4092, 0.4704, 0.8806], ["O", 0.8829, 0.5704, 0.82], ["O", 0.6677, 0.4443, 0.918], ["Zr", 0.9272, 0.0301, 0.8084], ["O", 0.6017, 0.101, 0.711], ["O", 0.0989, 0.7107, 0.7925], ["O", 0.1394, 0.7276, 0.6925], ["Zr", 0.2418, 0.0438, 0.7422], ["Zr", 0.1208, 0.0618, 0.5389], ["O", 0.7843, 0.9182, 0.6036], ["Zr", 0.7781, 0.5449, 0.8745], ["O", 0.1257, 0.6311, 0.4817], ["Zr", 0.3324, 0.2746, 0.5501], ["O", 0.5354, 0.0732, 0.8801], ["O", 0.556, 0.9046, 0.9375], ["O", 0.9742, 0.4323, 0.5008], ["Zr", 0.2661, 0.1654, 0.6478], ["O", 0.9477, 0.2595, 0.9496], ["Zr", 0.4003, 0.1459, 0.8421], ["O", 0.6614, 0.8592, 0.6828], ["O", 0.5576, 0.9621, 0.5497], ["O", 0.9067, 0.4389, 0.8957], ["O", 0.9234, 0.8728, 0.8419], ["O", 0.3242, 0.8928, 0.7194], ["O", 0.2373, 0.2275, 0.7513], ["O", 0.7548, 0.0579, 0.8313], ["Zr", 0.5094, 0.9459, 0.7085], ["O", 0.7968, 0.238, 0.886], ["O", 0.6442, 0.2476, 0.7658], ["O", 0.3689, 0.3559, 0.4854], ["Zr", 0.7589, 0.2035, 0.7161], ["Zr", 0.6127, 0.9068, 0.6103], ["Y", 0.2336, 0.7298, 0.951], ["Zr", 0.5765, 0.2754, 0.6164], ["O", 0.401, 0.0885, 0.7816], ["O", 0.8707, 0.8685, 0.4755], ["O", 0.2896, 0.2853, 0.8476], ["O", 0.2002, 0.7482, 0.6155], ["O", 0.2354, 0.5123, 0.9457], ["O", 0.105, 0.8027, 0.91], ["Zr", 0.7089, 0.2359, 0.8294], ["Zr", 0.5232, 0.4515, 0.8295], ["O", 0.3788, 0.6346, 0.6869], ["O", 0.6484, 0.7391, 0.4953], ["O", 0.3962, 0.264, 0.6193], ["O", 0.8263, 0.6302, 0.6622], ["O", 0.8039, 0.9698, 0.9286], ["O", 0.0125, 0.114, 0.8524], ["Zr", 0.123, 0.6171, 0.7414], ["O", 0.6267, 0.0938, 0.6154], ["O", 0.1217, 0.8914, 0.5332], ["O", 0.8399, 0.4514, 0.9777], ["O", 0.9391, 0.6283, 0.74], ["Zr", 0.4459, 0.5152, 0.7277], ["Y", 0.0245, 0.4699, 0.9521], ["Zr", 0.9407, 0.8354, 0.9099], ["O", 0.2381, 0.1356, 0.5851], ["O", 0.6292, 0.2186, 0.9621], ["Zr", 0.6725, 0.968, 0.8853], ["O", 0.3304, 0.7381, 0.5104], ["O", 0.7422, 0.7199, 0.7704], ["O", 0.4739, 0.3583, 0.6977], ["Zr", 0.0922, 0.3841, 0.6091], ["O", 0.9905, 0.0459, 0.584], ["O", 0.8962, 0.8737, 0.7521], ["Zr", 0.9854, 0.279, 0.8719], ["Zr", 0.9267, 0.7351, 0.7966], ["O", 0.5217, 0.522, 0.5168], ["O", 0.5724, 0.7416, 0.5799], ["O", 0.7796, 0.5196, 0.5505], ["Zr", 0.8315, 0.1132, 0.6039], ["O", 0.4314, 0.699, 0.9407], ["O", 0.2257, 0.4035, 0.569], ["O", 0.6112, 0.111, 0.4663], ["O", 0.3108, 0.9131, 0.9652], ["O", 0.3893, 0.2081, 0.9379], ["Y", 0.1653, 0.7145, 0.5473], ["O", 0.0717, 0.6461, 0.9789], ["O", 0.134, 0.1011, 0.9779], ["Zr", 0.769, 0.3104, 0.9441], ["O", 0.932, 0.8435, 0.6735], ["O", 0.1258, 0.3367, 0.9094], ["O", 0.8217, 0.3838, 0.7245], ["O", 0.633, 0.6393, 0.9706]]}, "definitions": "The barrier for holes is the channel's valence edge less the insulator's, and that for electrons is the insulator's conduction edge less the channel's. By our own rule, the glass's valence edge passes over one filled level for every 20 anions, which in oxides usually puts it 0.2 to 0.7 eV under the highest, and with nitrogen can put it further. Its conduction edge passes over up to as many empty levels that are spread over fewer than ten atoms.", "run_times": ["r²SCAN and HSE06 on the channel's crystal in our DFT code (8 atoms): 41 s on 16 vCPUs (AMD EPYC).", "melt, quench and vibrations of the glass with PET-MAD, 6 runs (103 atoms): 875 to 2,463 s each on 4 vCPUs (AMD EPYC, Intel Xeon).", "r²SCAN relaxation of the glass in our DFT code, 6 runs (103 atoms): 186 to 377 s each on 16 vCPUs (AMD EPYC).", "levels of the glass in our DFT code, once with HSE06 and twice with dielectric-dependent PBE0, 6 runs (103 atoms): 260 to 349 s each on 16 vCPUs (AMD EPYC, Intel Xeon).", "melt and quench of the insulator on the channel with PET-MAD, 10 runs (224 atoms): 934 to 1,354 s each on 16 vCPUs (AMD EPYC, Intel Xeon).", "r²SCAN relaxation of the stack in our DFT code, 10 runs (224 atoms): 198 to 638 s each on 16 vCPUs (AMD EPYC, Intel Xeon)."]}